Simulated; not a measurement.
{"formula": "Sr2PtGa3", "space_group": "Fmmm", "property": "orbital make-up of the electronic states", "method": {"name": "r²SCAN, with Löwdin's projections of the states", "program": "our DFT code", "known_error": "In our tests on 61 crystals, our DFT code and VASP agreed within 0.05 eV on a centre and 1 point on a share nine times in ten, but another choice of orbitals often changes a share by 10 to 60% of itself, and typically moves a centre by 0.1 eV, or by 0.3 for an early metal's d and 0.7 for a metal's p."}, "notes": ["Our DFT code projects the states on free atoms' orbitals, made orthogonal by Löwdin's method, and our own script averages over energy, so counts and shares are approximate.", "A shell's centre is the mean energy of the middle 80% of its filled states, over all its element's atoms, and its marks are the means around their 10% and 90% points. Its count includes its share of the bonds, so a formally empty shell has one too.", "Energies are from the Fermi level, and states are counted down to −12 eV, or −17 for Ga 4s and Ga 4p. A shell may have gaps between its marks, so its centre is a mean and needn't be a level. Weight in a distant band can pull a mark far out, and the centre too.", "Densities of states are of both spins, and are converged to about 5%, except beside narrow peaks and in dips. Those at the Fermi level are averaged over about 0.1 eV, so beside a steep edge they take in its tail.", "The rest of the states lies in shells that aren't named, such as most elements' outer s, or in no orbital, as between the atoms. Most metals' empty p shells aren't projected on, so their neighbours' counts and shares take in part of that weight.", "The empty d shell of Sr is projected on for the shares, and not for the counts.", "The d shell of Sr is wide enough to take in part of the neighbours' states, so its weight at the Fermi level can be too high.", "These states are calculated without spin–orbit coupling, which would split Pt 5d."], "values": {"filled_shells": {"Pt 5d": {"electrons_per_atom": 9.2, "centre_eV": -3.01, "lower_mark_eV": -4.1, "upper_mark_eV": -2.0}, "Ga 4s": {"electrons_per_atom": 1.3, "centre_eV": -6.32, "lower_mark_eV": -8.4, "upper_mark_eV": -1.8}, "Ga 4p": {"electrons_per_atom": 2.5, "centre_eV": -2.23, "lower_mark_eV": -6.0, "upper_mark_eV": -0.3}}, "states_at_the_fermi_level_per_eV_per_atom": 0.55, "mean_states_per_eV_per_atom_in_ranges_from_the_fermi_level": {"−1.5 to 0 eV": 0.54, "−0.3 to 0 eV": 0.6, "0 to 0.3 eV": 0.57, "0 to 1.5 eV": 0.48}, "shares_at_the_fermi_level_percent": {"Ga 4p": 57, "Sr 4d": 26, "Pt 5d": 7, "Ga 4s": 5, "the rest": 6}, "states_at_the_fermi_level_per_eV_per_atom_of_its_element": {"Sr 4d": 0.42, "Pt 5d": 0.22, "Ga 4s": 0.058, "Ga 4p": 0.62}}, "structure": {"cell": {"a": 8.775, "b": 9.172, "c": 14.95}, "sites": [["Sr", "8f", 0.25, 0.25, 0.25], ["Sr", "8h", 0, 0.2355, 0], ["Pt", "8i", 0, 0, 0.1647], ["Ga", "8i", 0, 0, 0.3312], ["Ga", "16n", 0.2512, 0, 0.0852]], "relaxed_in": "r²SCAN", "starting_structure": "a calculated one from the Alexandria database"}, "ground_state": {"method": "r²SCAN", "program": "our DFT code", "energy_above_hull_meV_per_atom": 58, "magnetic_order": "none"}, "notes_on_the_results": {"notes": ["Within 1.5 eV of the Fermi level the density of states, per eV and atom and averaged over about 0.1 eV, is highest (0.71) at −0.35 eV. It stays above half of that from −1.68 to +1.28 eV, which reaches beyond those 1.5 eV. Within 1.5 eV of the Fermi level it is lowest (0.29) at +1.40 eV.", "The remaining notes are on the crystal's structure and ground state.", "Another structure of this formula, one from Alexandria in space group Pmm2, lies 17 meV per atom below the crystal."]}, "run_times": {"this_property": ["Our DFT code, r²SCAN single point with density of states, 2 runs (12 atoms, 6×6×6 k-mesh, 11×11×11 k-mesh for the density of states): 66 to 71 s each on 16 vCPUs (Intel Xeon).", "Of these, the runs added for the analysis of the shells (methods run: r²SCAN) used 19 vCPU-minutes.", "Of these, the runs added for the analysis of the Fermi level (methods run: r²SCAN) used 18 vCPU-minutes.", "A calculation may also rest on runs that weren't added for it."]}}